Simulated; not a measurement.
{"formula": "LuVO4", "space_group": "I4_1/a", "property": "point defect", "of": {"defect": "Sm on Lu's site"}, "method": {"name": "r²SCAN supercell at one k-point, searched from several starting structures in PBEsol, corrected for its size, and set against HSE06's band edges, with the 4f electrons of Sm held in the core, as many as Sm³⁺ has", "program": "VASP 6.6.1, with our DFT code for the band edges and the permittivity, and pydefect 0.10.1 for the correction", "known_error": "This sort of defect wasn't checked systematically, but donors' levels deeper than 0.1 eV were 0.4 eV from measured ones on average, and anion vacancies' 0.6 eV; any level at which the 4f shell of Sm gains or loses an electron is missing, and so is any charge that needs one; formation energies were 0.5 eV off for Schottky and Frenkel pairs, nearly all in halides, and a like calculation of neutral oxygen vacancies was 0.8 eV off."}, "notes": ["Charges from +2 to −2 were calculated, in a supercell of 60 atoms whose images lie 9.6 Å apart. There, at one mean-value k-point, away from Γ, VASP relaxed 17 defect structures with PBEsol, and then, with r²SCAN, the best at each charge that the defect held. A relaxation stops, often at its first step in the second functional, once it is predicted to gain under 4 meV more in the first or 8 meV in the second, and that gain is counted. One that runs out of steps may have up to 50 meV left. The size correction (after Kumagai and Oba) uses a static permittivity of 12.2 to 17.7 by axis.", "The 4f electrons of Sm are held in the core, so any band edge, level or trapping that they would bring is left out.", "O₂ is taken as no richer than at 1000 K and 1 bar, and all else is at 0 K.", "An electron that might trap itself beside it wasn't sought. This Sm has no valence electron left to give once the defect's charge is 0, so at +2 the further holes are on the host's atoms. Only the nearest neighbours are listed, so longer bonds may be left out. In such a compound of V, HSE06's gap may be too wide as well as too narrow, and the levels' depths err with it. The edges' error also passes into the formation energies of charged states, and of those with a shallow or localised carrier.", "The remaining notes are on the crystal's structure and ground state.", "A real form can lie above another if it is made at high pressure or temperature. DFT can also misrank two forms, as r²SCAN puts rutile above anatase, and hcp Co above bcc.", "In our tests on thirteen oxides of pentavalent V, the gap in r²SCAN was from 13% narrower than the measured one to 30% wider, and more often wider."], "caution": "Some of these results are doubtful; see the notes after them.", "structure": {"origin_choice": 2, "cell": {"a": 4.97, "c": 10.991}, "sites": [["Lu", "4a", 0, 0.25, 0.125], ["V", "4b", 0, 0.25, 0.625], ["O", "16f", 0.1502, 0.006, 0.2938]], "relaxed_in": "r²SCAN", "starting_structure": "a calculated one from the Materials Project"}, "values": {"host_band_gap_eV": 4.17, "stable_charges": [0], "further_charges_may_be_stable": true, "transition_levels": [], "formation_energy_with_fermi_level_at_valence_band_top_eV": {"0": 0.34}, "formation_energy_with_fermi_level_in_mid_gap_eV": 0.34, "growth_for_these_energies": {"favours_the_defect": "most", "chemical_potentials_from_elements_at_0_K_eV": {"Sm": -9.36, "Lu": -9.04}, "in_equilibrium_with": ["solid SmVO₄ from the Materials Project"]}}, "ground_state": {"method": "r²SCAN", "program": "our DFT code", "energy_above_hull_meV_per_atom": 21, "magnetic_order": "none"}, "notes_on_the_results": {"notes": ["Aligned by the mean electrostatic potential, HSE06's valence-band top lies 0.71 eV below r²SCAN's, and its conduction-band bottom 0.56 eV above r²SCAN's, whose gap is 2.91 eV with the supercell's settings. Unless it is said below, a deep level stays put while those edges move, so its depth changes by that edge's shift.", "At a charge of 0, it has 8 O at 2.38 Å, where Lu had 8 O at 2.30 to 2.34 Å. At a charge of +2, it has 8 O at 2.31 to 2.45 Å, where Lu had 8 O at 2.30 to 2.34 Å, and one O atom has moved 1.0 Å off its site, and two O have formed a bond of 1.50 Å.", "The following capture's numbers are only for information, and aren't settled, since the energy of one of its two charges isn't. At a charge of +1 the defect can capture an electron from the conduction-band bottom, which frees 3.85 eV. The atoms then move, by 2.0 amu^½ Å in mass-weighted distance, and give 0.77 eV to phonons, so the emission peaks at 3.07 eV. Of that relaxation, 0.31 eV is the correction for the cell's size, mostly for the ions' polarisation beyond it. The motion and its forces are only those within the cell. By the forces that set off that motion, the phonons' mean energy is 71 meV, and so the Huang–Rhys factor is 11. That makes the band 0.55 eV wide at half its height in the cold, and 0.59 eV at 300 K. The two states' parabolas cross 3.0 eV up, which is the classical barrier to capture without light. Any error in HSE06's gap passes into these energies. This capture is at the level (+1/0), 0.33 eV above the valence-band top and 3.85 eV below the conduction-band bottom. That isn't among the levels above, since the state at a charge of +1 misses being stable by 0.09 eV where it comes nearest. In that state the hole traps itself. 47% of its orbital is on one O, with 17% on another O nearby. The first O's bond to V, of 1.73 Å, lengthens by 0.10 Å, and its 2 bonds to Lu, of 2.30 to 2.33 Å, lengthen by 0.03 Å. Farther out, one O at 2.63 Å moves most, by 0.13 Å inwards.", "At a charge of +2, but for the move of the valence-band top to HSE06's, holes are bound hardly more deeply than in the perfect crystal, if at all, and may lie on the host. So that charge isn't counted. Whether a charge more positive than 0 is stable isn't known, since that turns on an energy that this method can't give.", "These numbers aren't settled, and are only for information. With the Fermi level at the valence-band top, the formation energy came out at −0.50 eV at a charge of +2 and 0.01 eV at +1. Counted from the valence-band top, the runs put the level (+2/0) at 0.42 eV.", "The remaining notes are on the crystal's structure and ground state.", "The crystal's relaxation began in space group C2/c with 12 atoms in the primitive cell, and ended within 0.03 Å of the higher symmetry of space group I4_1/a.", "The crystal lies 21 meV per atom above another structure of this formula, a measured one (COD 9013518) in space group I4_1/amd."]}, "run_times": {"this_property": ["Our DFT code, r²SCAN single point (12 atoms, 75 k-points): 6 s on 4 vCPUs (AMD EPYC).", "Our DFT code, HSE06 single point with band energies (12 atoms, 75 k-points, bands at 2 k-points): 39 s on 16 vCPUs (AMD EPYC).", "Our DFT code, r²SCAN single point with band energies (12 atoms, 128 k-points, bands at 4 k-points): 9 s on 4 vCPUs (AMD EPYC).", "Our DFT code, r²SCAN DFPT Γ-point phonons, permittivity and Born charges with their ground state (12 atoms, 128 k-points, further k-points of its own for the field's response): 24 s on 16 vCPUs (AMD EPYC).", "pydefect, finite-size charge corrections, 19 runs: 2 to 3 s each on 4 vCPUs, summing to 41 s.", "Its runs, timed or not, include those on the perfect crystal, and any on an element, but not those behind its hull of competing phases."]}}